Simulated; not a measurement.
{"formula": "Ba8HfTi7O24", "space_group": "I4mm", "property": "surface energy and band edges", "of": {"face": "(1 0 1)", "terminations": ["2 O (out of Ti2O4), with 2 Ba at 0.92 Å beneath it as cut", "2 O, with Ti2O2 (out of Ti2O4) at 0.83 Å and Ba2O2 at 1.73 Å beneath it as cut"]}, "method": {"name": "r²SCAN on a slab", "program": "dft"}, "notes": ["Those differ slightly, which adds to the error of any difference between the runs, and can by itself fail a check.", "The cut isn't flat, but goes round some atoms.", "The cut breaks 27.4 Ba–O (2.78 to 2.96 Å), 6.8 Ti–O (2.01 to 2.31 Å) and 1.4 Hf–O (2.07 Å) bonds per nm², for the two new faces together.", "The slab's two sides differ, so its energy and stress are their means, and any pair of numbers is in the order of the terminations.", "The slab is bare and stoichiometric. A learned potential (PET-OMat) chose its cut.", "The values leave out spin–orbit coupling.", "The remaining notes are on the crystal's structure and ground state.", "The gap in r²SCAN is typically 20 to 30% too narrow, by our tests."], "caution": "Some of these results are doubtful; see the notes after them.", "structure": {"cell": {"a": 8.004, "c": 16.408}, "sites": [["Ba", "8c", 0.2456, 0.2456, 0], ["Ba", "8c", 0.2483, 0.2483, 0.2525], ["Hf", "2a", 0, 0, 0.6262], ["Ti", "2a", 0, 0, 0.1311], ["Ti", "2a", 0, 0, 0.3797], ["Ti", "2a", 0, 0, 0.877], ["Ti", "4b", 0, 0.5, 0.1319], ["Ti", "4b", 0, 0.5, 0.3809], ["O", "2a", 0, 0, 0.2435], ["O", "2a", 0, 0, 0.4927], ["O", "2a", 0, 0, 0.7496], ["O", "2a", 0, 0, 0.9913], ["O", "4b", 0, 0.5, 0.2432], ["O", "4b", 0, 0.5, 0.4914], ["O", "8d", 0.2488, 0, 0.3715], ["O", "8d", 0.2488, 0, 0.1221], ["O", "8d", 0.2513, 0, 0.8718], ["O", "8d", 0.2582, 0, 0.6202]], "relaxed_in": "r²SCAN", "starting_structure": "an ordered model of a disordered alloy, made by putting other elements into a structure from the Materials Project or the Crystallography Open Database and relaxing it with the learned potential PET-OMat", "slab": {"atoms": 120, "thickness_A": 21.6, "surface_cell": {"a": 8.0, "b": 9.97, "gamma": 113.7}}}, "values": {"mean_surface_energy_J_per_m2": null, "ionisation_energy_eV": null, "electron_affinity_eV": null}, "ground_state": {"method": "r²SCAN", "program": "dft", "energy_above_hull_meV_per_atom": 6, "magnetic_order": "none"}, "notes_on_the_results": {"notes": ["As cut, the slab has an electric field inside, from a polar cut or from charge that passes between its sides, and it wasn't relaxed. Another termination of this face needn't have one. Such a field tilts a slab's levels, and makes its energy depend on its thickness. So its figures are unreliable, and none is given as a value."], "on_the_method": {"known_error": "None applies, since it gives no value."}}, "run_times": {"this_property": ["The learned potential PET-OMat, first guess at the structure, which DFT may not use (40 atoms): 9 s on 4 vCPUs (AMD EPYC).", "The learned potential PET-OMat, screening and relaxations of candidate slabs, 6 runs: from 76 s (at most 128 atoms, 1 face) to 8.2 min (at most 200 atoms, 5 faces) on 16 vCPUs, summing to 21 min.", "r²SCAN single point, 19 runs: from 23 s (80 atoms, 4 k-points, cell with vacuum) to 6.9 min (200 atoms, 9 k-points, cell with vacuum) on 16 vCPUs, summing to 55 min.", "r²SCAN single point, 6 runs (40 atoms): from 24 s (3×3×3 k-mesh) to 71 s (54 k-points) on 4 vCPUs (AMD EPYC), summing to 4.9 min.", "r²SCAN single point, 2 runs (200 atoms, 28 k-points, cell with vacuum): 13 to 15 min each on 32 vCPUs (AMD EPYC).", "r²SCAN relaxation in a fixed cell, 4 runs (cell with vacuum): from 47 s (80 atoms, 4 k-points, 7 steps) to 2.7 min (200 atoms, 2 k-points, 7 steps) on 16 vCPUs (AMD EPYC), summing to 6.0 min.", "r²SCAN single point with band energies, 2 runs (cell with vacuum): 2.6 min (120 atoms, 9 k-points, bands at 10 k-points) and 9.7 min (200 atoms, 6 k-points, bands at 14 k-points) on 16 vCPUs (AMD EPYC).", "r²SCAN single point with band energies (40 atoms, 16 k-points, bands at 1 k-point): 20 s on 4 vCPUs (AMD EPYC).", "HSE06 single point (40 atoms, 16 k-points): 51 s on 16 vCPUs (AMD EPYC).", "HSE06 single point (120 atoms, 2 k-points, cell with vacuum): 81 min on 32 vCPUs (Intel Xeon).", "HSE06 single point (80 atoms, 4 k-points, cell with vacuum): 81 min on 16 vCPUs (AMD EPYC).", "r²SCAN single point, 4 runs (120 atoms, cell with vacuum): from 3.5 min (9 k-points) to 16 min (49 k-points) on 16 vCPUs (AMD EPYC), summing to 39 min.", "Together these used 116 vCPU-hours.", "These runs were for 8 cuts of its faces together."]}}